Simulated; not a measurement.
{"formula": "CuGeO3", "space_group": "P2_1/c", "property": "relaxed structure and formation energy", "method": {"name": "r²SCAN", "program": "dft", "known_error": "On oxides and halides in our tests, it missed measured formation enthalpies by 0.07 eV per atom and volumes by 1% on average. Its competing phases and elements may have used any of our builds. Put on one zero, their energies agreed within 0.13 meV per atom in nine of ten, but about one magnetic run in fifty ended in another state."}, "notes": ["A learned potential took the relaxation's first steps, and DFT finished it. No distortion of lower symmetry was looked for, except any that an order of spins or orbitals brings, so the crystal may be unstable against one.", "The hull is built from a list of measured and predicted phases of these elements, in the same method. Most of those were relaxed by a learned potential and then loosely by DFT, which in a few left the potential's cell as it was.", "In our tests the cohesive energies of 22 transition metals missed by 0.4 eV per atom on average, and a compound carries its elements' errors in proportion.", "A label such as Cu1 counts that element's sites, in the structure's order.", "The formation energy is relative to fcc Cu, diamond Ge and O₂ molecules.", "A real form can lie above another if it is made at high pressure or temperature. DFT can also misrank two forms, as r²SCAN puts rutile above anatase, and hcp Co above bcc.", "Its gap is called direct or indirect in the zone of the magnetic cell, which is twice as large as the crystal's primitive cell and folds its bands.", "r²SCAN can choose the wrong magnetic order, or give one to a crystal that really has none."], "caution": "Some of these results are doubtful; see the notes after them.", "structure": {"cell": {"a": 4.854, "b": 6.745, "c": 6.254, "beta": 93.64}, "sites": [["Cu", "2a", 0, 0, 0], ["Cu", "2c", 0, 0, 0.5], ["Ge", "4e", 0.4966, 0.2026, 0.2534], ["O", "4e", 0.1517, 0.1133, 0.2541], ["O", "4e", 0.3286, 0.697, 0.5004], ["O", "4e", 0.3421, 0.0449, 0.6837]], "relaxed_in": "r²SCAN", "before_relaxation": {"source": "a calculated one from the Materials Project", "space_group": "P2_1/c", "cell": {"a": 4.927, "b": 6.856, "c": 6.306, "beta": 93.62}, "sites": [["Cu", "2a", 0, 0, 0], ["Cu", "2c", 0, 0, 0.5], ["Ge", "4e", 0.4942, 0.202, 0.2531], ["O", "4e", 0.1467, 0.119, 0.2536], ["O", "4e", 0.3299, 0.6963, 0.5011], ["O", "4e", 0.3438, 0.0442, 0.6821]]}}, "values": {"formation_energy_eV_per_atom": -1.319, "energy_above_hull_meV_per_atom": 80, "cohesive_energy_eV_per_atom": 4.58, "band_gap_eV": 1.19, "gap_is_direct": false, "least_direct_gap_eV": 1.32, "density_g_per_cm3": 5.99, "volume_Å3_per_atom": 10.22, "magnetic_order": "antiferromagnetic", "kind_of_order_is_decided_in_this_method": false, "net_moment_μB_per_formula_unit": 0.0, "dimensions_of_bonding": 3, "is_polar": false, "nearest_neighbours_Å": {"Ge–O": 1.78, "Cu–O": 1.87}, "neighbours": {"Cu1": "6 O (2 at 1.87, 2 at 2.08 and 2 at 2.68 Å) [2 more O at 3.14 Å]", "Cu2": "6 O (2 at 1.91, 2 at 1.98 and 2 at 2.59 Å)", "Ge": "5 O at 1.78 to 1.90 Å [GeO₅ trigonal bipyramid]", "O1": "1 Ge at 1.78 Å and 2 Cu at 1.87 and 1.91 Å", "O2": "2 Ge at 1.84 and 1.85 Å (120° apart) and 2 Cu at 2.08 and 2.59 Å", "O3": "2 Ge at 1.87 and 1.90 Å and 2 Cu at 1.98 and 2.68 Å"}, "shortest_distances_of_other_pairs_Å": {"Cu–Ge": 3.12, "Cu–Cu": 3.13, "Ge–Ge": 3.19}, "lowest_mixture_of_other_formulas": [{"formula": "GeO2", "space_group": "P4_2/mnm", "share_of_atoms": 0.6, "formation_energy_eV_per_atom": -1.818, "structure_is_from": "the Materials Project"}, {"formula": "CuO", "space_group": "C2/c", "share_of_atoms": 0.4, "formation_energy_eV_per_atom": -0.771, "structure_is_from": "the Materials Project"}], "energy_above_that_mixture_meV_per_atom": 80}, "measured": ["Measured on CuGeO3 (orthorhombic chain germanate, Pmma): band gap 3.5 eV (optical absorption).", "Measured on Cu6Ge6O18 (dehydrated dioptase type, R-3): band gap 3.47 eV (powder, 300 K, UV-VIS reflectance).", "Measured on CuGeO3 (Pmma): density 5.1 g/cm³ (300 K).", "Measured on CuGeO3 (Pmma): density 5.11 g/cm³.", "Measured on CuGeO3 (Pmma): optical gap 3.5 eV (roughly, at an unstated temperature, from the absorption edge).", "Measured on CuGeO3 (Pmma): volume 11.95 Å³/atom (diffraction).", "Measured on CuGeO3 (Pmma): volume 11.98 Å³/atom (diffraction)."], "notes_on_the_results": {"notes": ["Through its 6 O, each Cu shares edges with 2 Cu and 2 Ge, and corners with 2 Cu (Cu–O–Cu 92°) and 6 Ge. Through its 5 O, Ge shares edges with 2 Cu, and corners with 6 Cu and 4 Ge (Ge–O–Ge 120 to 127°).", "Another structure of this formula, a measured one (COD 1539510) in space group Pmma, lies 44 meV per atom below the crystal. That structure has a formation energy of −1.363 eV per atom and 12.1 Å³ per atom, and is listed with 10 atoms in its primitive cell. On its own mesh of k-points, that structure's gap is 1.7 eV in r²SCAN (a full calculation may find another magnetic order, and a gap that differs by about 1 eV).", "The relaxed crystal is itself among the listed phases, one from the Materials Project, and the Materials Project or the COD lists a sample in its space group.", "The magnetic order is undecided, since the lowest states are too close to rank with confidence.", "Without a U, the gap in r²SCAN of a compound with moments on an open d shell can be several times too narrow."]}, "run_times": {"relaxation_and_ground_state": ["r²SCAN single point, 7 runs (20 atoms): from 11 s (48 k-points, light settings) to 18 s (48 k-points, spin-polarised) on 4 vCPUs (AMD EPYC), summing to 97 s.", "r²SCAN single point, 21 runs (spin-polarised): from 7 s (20 atoms, 48 k-points, light settings) to 25 s (40 atoms, 96 k-points) on 16 vCPUs (AMD EPYC), summing to 4.7 min.", "r²SCAN relaxation, 3 runs (spin-polarised): from 17 s (20 atoms, 90 k-points, 6 steps) to 56 s (40 atoms, 96 k-points, 5 steps) on 16 vCPUs (AMD EPYC), summing to 1.7 min.", "r²SCAN single point with band energies, 3 runs (40 atoms, 96 k-points, spin-polarised): from 35 s (bands at 11 k-points) to 45 s (bands at 81 k-points) on 16 vCPUs, summing to 2.1 min.", "Together these used 2.4 vCPU-hours."]}}